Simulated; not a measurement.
{"formula": "Fe3O2F4", "space_group": "C2", "property": "relaxed structure and formation energy", "method": {"name": "r²SCAN+U (U = 2.5 eV on Fe)", "program": "dft", "known_error": "On oxides and halides with a U in our tests, it missed measured formation enthalpies by 0.03 eV per atom and volumes by 1% on average. Its competing phases and elements may have used any of our builds. Put on one zero, their energies agreed within 0.13 meV per atom in nine of ten, but about one magnetic run in fifty ended in another state."}, "notes": ["A learned potential took the relaxation's first steps, and DFT finished it. No distortion of lower symmetry was looked for, except any that an order of spins or orbitals brings, so the crystal may be unstable against one.", "The hull is built from a list of measured and predicted phases of these elements, in the same method. Most of those were relaxed by a learned potential and then loosely by DFT, which in a few left the potential's cell as it was.", "The energies of the metals with a U, and of O₂, F₂ and Cl₂, each have a shift that is fitted to measured formation enthalpies.", "In our tests on fluorides of Cr and Co, the method favoured the metal's higher valence by about 0.2 eV per metal atom, which bears on the energy above the hull.", "A label such as Fe1 counts that element's sites, in the structure's order.", "The formation energy is relative to Fe's fitted energy, O₂'s fitted energy and F₂'s fitted energy.", "In our tests on five chlorides and bromides, the gap in r²SCAN with a U was up to 1.5 eV too narrow. We have tested no fluoride, whose gap may be several eV too narrow.", "r²SCAN+U can choose the wrong magnetic order, or give one to a crystal that really has none."], "caution": "Some of these results are doubtful; see the notes after them.", "values": {"formation_energy_eV_per_atom": -2.222, "energy_above_hull_meV_per_atom": 36, "band_gap_eV": 0.81, "gap_is_direct": true, "least_direct_gap_eV": 0.81, "density_g_per_cm3": 4.48, "volume_Å3_per_atom": 11.35, "magnetic_order": "ferrimagnetic", "kind_of_order_is_decided_in_this_method": true, "net_moment_μB_per_formula_unit": 1.0, "dimensions_of_bonding": 3, "is_polar": true, "nearest_neighbours_Å": {"Fe–O": 1.88, "Fe–F": 1.99}, "neighbours": {"Fe1": "2 O at 1.90 and 1.93 Å and 4 F (2 at 2.03 and 2 at 2.04 Å) [FeO₂F₄ octahedron]", "Fe2": "2 O at 1.88 Å and 4 F (2 at 2.03 and 2 at 2.11 Å) [FeO₂F₄ octahedron, angles 79 to 112°]", "Fe3": "3 O (1 at 1.93, 1 at 1.94 and 1 at 1.97 Å) and 3 F (1 at 1.99, 1 at 2.07 and 1 at 2.18 Å) [FeO₃F₃ octahedron, uneven bonds, angles 76 to 104°]", "Fe4": "1 O at 1.90 Å and 5 F at 2.02 to 2.14 Å [FeOF₅ octahedron, uneven bonds, angles 83 to 95°]", "O1 and O2": "3 Fe at 1.90 to 1.97 Å", "O3": "3 Fe (1 at 1.88, 1 at 1.90 and 1 at 1.94 Å)", "F1, F2 and F4": "3 Fe at 1.99 to 2.14 Å", "F3": "3 Fe (1 at 2.02, 1 at 2.11 and 1 at 2.18 Å)"}, "shortest_distances_of_other_pairs_Å": {"Fe–Fe": 2.88}, "lowest_mixture_of_other_formulas": [{"formula": "Fe2O3", "space_group": "R-3c", "share_of_atoms": 0.37, "formation_energy_eV_per_atom": -1.703, "structure_is_from": "the Materials Project"}, {"formula": "FeF2", "space_group": "P4_2/mnm", "share_of_atoms": 0.333, "formation_energy_eV_per_atom": -2.537, "structure_is_from": "the Materials Project"}, {"formula": "FeF3", "space_group": "R-3c", "share_of_atoms": 0.296, "formation_energy_eV_per_atom": -2.638, "structure_is_from": "the Materials Project"}], "energy_above_that_mixture_meV_per_atom": 36}, "structure": {"cell": {"a": 9.219, "b": 6.452, "c": 7.547, "beta": 114.46}, "sites": [["Fe", "2a", 0, 0, 0], ["Fe", "2b", 0, 0.0087, 0.5], ["Fe", "4c", 0.1554, 0.5023, 0.1595], ["Fe", "4c", 0.168, 0.4661, 0.6676], ["O", "2a", 0, 0.2938, 0], ["O", "2a", 0, 0.7016, 0], ["O", "4c", 0.1706, 0.172, 0.6661], ["F", "4c", 0.0686, 0.487, 0.3612], ["F", "4c", 0.0893, 0.9858, 0.2956], ["F", "4c", 0.1655, 0.7796, 0.6622], ["F", "4c", 0.2271, 0.9913, 0.0222]], "relaxed_in": "r²SCAN+U (U = 2.5 eV on Fe)", "before_relaxation": {"source": "a calculated one from the Materials Project", "space_group": "C2", "cell": {"a": 9.36, "b": 6.599, "c": 7.663, "beta": 114.57}, "sites": [["Fe", "2a", 0, 0, 0], ["Fe", "2b", 0, 0.0062, 0.5], ["Fe", "4c", 0.1562, 0.5007, 0.1592], ["Fe", "4c", 0.1664, 0.467, 0.6645], ["O", "2a", 0, 0.2939, 0], ["O", "2a", 0, 0.7, 0], ["O", "4c", 0.1707, 0.1664, 0.6684], ["F", "4c", 0.0674, 0.4855, 0.3598], ["F", "4c", 0.0918, 0.9875, 0.2962], ["F", "4c", 0.1648, 0.7813, 0.6627], ["F", "4c", 0.2279, 0.9909, 0.0272]]}}, "notes_on_the_results": {"notes": ["Through their 2 O and 4 F, Fe1 and Fe2 each share edges with 2 Fe, and corners with 8 Fe (Fe–O/F–Fe 124 to 138°). Through its 3 O and 3 F, Fe3 shares edges with 2 Fe, and corners with 8 Fe (Fe–O/F–Fe 125 to 138°). Through its 1 O and 5 F, Fe4 shares edges with 2 Fe, and corners with 8 Fe (Fe–O/F–Fe 124 to 135°).", "Another structure of this formula, one from the Materials Project in space group Pmn2_1, lies 11 meV per atom above the crystal.", "Occupations of the d shells' natural orbitals, out of 1 for each spin, with U = 2.5 eV on Fe: Fe1, majority 1.00, 0.99 × 3, 0.98 and minority 0.27, 0.14 × 2, 0.13, 0.09; Fe2, majority 1.00 × 2, 0.99 × 3 and minority 0.24, 0.19, 0.14, 0.10, 0.09; Fe3, majority 1.00 × 2, 0.99 × 3 and minority 0.28, 0.18, 0.12, 0.09 × 2; Fe4, majority 1.00 × 2, 0.99 × 2, 0.98 and minority 0.97, 0.13, 0.06, 0.05, 0.04.", "The electrons with a U may settle in several states, and this is the lowest that a search found in this cell.", "The band gap is direct, at the zone-boundary point k = (0.5, 0.5, −0.5). Both edges of the gap belong to the majority spin. Here k is in the reciprocal axes of the conventional cell."]}, "run_times": {"relaxation_and_ground_state": ["The learned potential PET-OMat, first guess at the structure, which DFT may not use (18 atoms): 13 s on 4 vCPUs (AMD EPYC).", "r²SCAN+U single point, 6 runs (18 atoms): from 28 s (30 k-points, spin-polarised, light settings) to 79 s (48 k-points, spin-polarised) on 4 vCPUs (Intel Xeon), summing to 5.1 min.", "r²SCAN+U single point, 33 runs (spin-polarised): from 9 s (18 atoms, 100 k-points, light settings) to 47 s (36 atoms, 48 k-points, light settings) on 16 vCPUs, summing to 13 min.", "r²SCAN+U search for the lowest filling of the orbitals, 2 runs (18 atoms, 12 k-points, spin-polarised, light settings): 38 s to 4.1 min each on 4 vCPUs (Intel Xeon).", "r²SCAN+U relaxation, 4 runs (spin-polarised): from 26 s (18 atoms, 100 k-points, 7 steps) to 59 s (36 atoms, 48 k-points, 7 steps) on 16 vCPUs (AMD EPYC), summing to 2.7 min.", "r²SCAN+U single point with band energies, 2 runs (18 atoms, 196 k-points, spin-polarised): 33 s (bands at 41 k-points) and 37 s (bands at 185 k-points) on 16 vCPUs (AMD EPYC).", "Together these used 5.2 vCPU-hours."]}}